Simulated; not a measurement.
{"formula": "LiLa2NbO6", "space_group": "P2_1/c", "property": "elastic stiffness", "method": {"name": "r²SCAN, from the stresses under strains of about 1% with the atoms relaxed, at 0 K", "program": "dft", "known_error": "In our tests of r²SCAN on semiconductors and insulators without moments, the bulk modulus was typically 6% from the measured one (167 crystals), and the shear modulus 4%, mostly too high (57)."}, "notes": ["The constants are the independent ones, in Voigt's notation, with x along a and y in the plane of a and b.", "The first three moduli are a polycrystal's, as Hill's means of Reuss's and Voigt's bounds, and they give the sound speeds and the Debye temperature. The hydrostatic bulk modulus is a single crystal's, in the limit of zero pressure. The minimum conductivity is Cahill's estimate of what vibrations alone would carry in the same solid fully disordered, at high temperature, and isn't the crystal's.", "An elastically stable crystal can still have unstable vibrations.", "The remaining notes are on the crystal's structure and ground state.", "In a wide-gap oxide of Ti, V, Nb, Ta, Mo or W, the gap in r²SCAN is typically 0 to 15% below the measured edge of absorption, by our tests."], "structure": {"cell": {"a": 5.62, "b": 5.776, "c": 9.712, "beta": 125.07}, "sites": [["Li", "2a", 0, 0, 0], ["La", "4e", 0.238, 0.0509, 0.7482], ["Nb", "2d", 0.5, 0, 0.5], ["O", "4e", 0.1677, 0.1901, 0.454], ["O", "4e", 0.2603, 0.7156, 0.4482], ["O", "4e", 0.3531, 0.0311, 0.2596]], "relaxed_in": "r²SCAN", "starting_structure": "a calculated one from the Open Quantum Materials Database"}, "values": {"bulk_modulus_GPa": 103, "shear_modulus_GPa": 56.9, "young_modulus_GPa": 144, "poisson_ratio": 0.27, "elastically_stable": true, "elastic_constants_GPa": {"C11": 209, "C12": 64.0, "C13": 78.6, "C22": 132, "C23": 76.1, "C33": 169, "C44": 82.6, "C55": 70.2, "C66": 48.0, "C15": 2.8, "C25": -5.4, "C35": -3.8, "C46": 4.3}, "density_g_per_cm3": 6.1, "hydrostatic_bulk_modulus_GPa": 101, "bulk_modulus_bounds_GPa": [101, 105], "shear_modulus_bounds_GPa": [54.3, 59.5], "universal_anisotropy_index": 0.52, "bulk_over_shear_modulus": 1.81, "young_moduli_along_x_y_z_GPa": [163, 92.4, 115], "linear_compressibilities_along_x_y_z_per_TPa": [2.27, 4.98, 2.63], "longitudinal_sound_speed_km_per_s": 5.42, "transverse_sound_speed_km_per_s": 3.05, "mean_sound_speed_km_per_s": 3.4, "debye_temperature_K": 431, "minimum_lattice_thermal_conductivity_W_per_m_K": 1.2}, "ground_state": {"method": "r²SCAN", "program": "dft", "energy_above_hull_meV_per_atom": 5, "magnetic_order": "none"}, "run_times": {"this_property": ["r²SCAN relaxation in a fixed cell for the elastic constants, 6 runs (20 atoms, 72 k-points): from 28 s to 2.1 min (both of those: 4 steps) on 4 vCPUs, summing to 4.7 min.", "r²SCAN relaxation in a fixed cell for the elastic constants, 2 runs (20 atoms, 72 k-points): 18 s (4 steps) and 21 s (5 steps) on 16 vCPUs (AMD EPYC).", "r²SCAN relaxation in a fixed cell for the elastic constants (20 atoms, 72 k-points, 5 steps): 5 s on one H100 GPU.", "Together these used 29 vCPU-minutes and 5 s of an H100."]}}